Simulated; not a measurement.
{"formula": "Ga7AlP8", "space_group": "F-43m", "property": "phonon-limited carrier mobility", "of": {"carriers": "electrons"}, "method": {"name": "Iterated Boltzmann equation with all phonons and electron–phonon matrix elements in PBEsol at the structure given, dipoles and quadrupoles included, on bands that our own script fitted to HSE06's, with spin–orbit coupling in the bands but not in the permittivities", "program": "ABINIT 10.8.3, and our DFT code for HSE06's bands", "known_error": "It leaves out defects, dopants and two-phonon scattering, and in our tests on ten mobilities it gave 0.7 to 3.2 times the measured value, and typically 1.7 times."}, "notes": ["The mobility is the ordered model's. Order can split the bands' edges, and scattering by disorder is left out, so the disordered alloy's may be several times lower.", "The permittivities are PBEsol's, with its gap widened by 0.79 eV, as much as HSE06 widens it between PBEsol's edges. 1/ε∞ − 1/ε₀, together with the polar phonons' energy, sets how strongly those of long wavelength scatter. The polar phonons that scatter most may lie below the highest. At shorter wavelengths the scattering keeps more of PBEsol's own screening.", "The remaining notes are on the crystal's structure and ground state.", "The gap in r²SCAN is typically 20 to 30% too narrow, by our tests."], "values": {"drift_mobility_300K_cm2_per_V_s": 300, "weighted_mobility_300K_cm2_per_V_s": 490, "diffusion_coefficient_300K_cm2_per_s": 7.8, "momentum_relaxation_time_300K_fs": 66, "acoustic_branches_share_of_resistance_to_nearest_5_percent": 20, "conductivity_mass_300K_in_electron_masses": 0.39, "density_of_states_mass_of_all_valleys_300K_in_electron_masses": 1.4, "effective_density_of_states_300K_1e19_per_cm3": 4.2, "modelled_seebeck_coefficient_at_1e18_per_cm3_300K_microvolt_per_K": -470, "modelled_highest_power_factor_300K_microwatt_per_cm_K2": 40, "electronic_permittivity": 9.1, "static_permittivity": 11.1, "highest_phonon_energy_meV": 56}, "structure": {"cell": {"a": 10.912}, "sites": [["Ga", "4a", 0, 0, 0], ["Ga", "24g", 0.0001, 0.25, 0.25], ["Al", "4b", 0.5, 0.5, 0.5], ["P", "16e", 0.375, 0.375, 0.375], ["P", "16e", 0.875, 0.875, 0.875]], "relaxed_in": "r²SCAN", "starting_structure": "an ordered model of a disordered alloy, made by putting other elements into a structure from the Materials Project or the Crystallography Open Database and relaxing it with the learned potential PET-OMat"}, "ground_state": {"method": "r²SCAN", "program": "our DFT code", "energy_above_hull_meV_per_atom": 2, "magnetic_order": "none"}, "notes_on_the_results": {"notes": ["The electrons lie in six valleys near k = (0.25, 0, 0) in the cell's reciprocal vectors. The valleys' places and number are PBEsol's. The band nearest the gap holds 89% of the electrons, and the next bands hold the rest.", "The Seebeck coefficient and the power factor are from a model with these carriers alone, in which the conductivity is a power of the energy, fitted to the Boltzmann equation's solution. The power factor is the highest within the doping that the model covers, at about 3 × 10¹⁹ per cm³. The model leaves out scattering by dopants, screening by their carriers, and phonon drag. In our tests on 19 samples of seven crystals, within the doping that it covers, the model gave 0.3 to 1.4 times the measured Seebeck coefficients, and typically 0.8 times. It gave 1.2 to 6 times four measured power factors. With a third as many wavevectors the power factor is 9% higher.", "With a third as many wavevectors for the carriers, the mobility is 6% higher."]}, "run_times": {"this_property": ["ABINIT, PBEsol search for band valleys with its ground state (16 atoms, bands with spin–orbit coupling): 2.7 h on 32 vCPUs (Intel Xeon).", "ABINIT, PBEsol DFPT electron–phonon coupling with its ground state and iterative Boltzmann mobilities (16 atoms, 2×2×2 q-mesh, k-meshes up to 32×32×32 near the band edge, bands with spin–orbit coupling): 11 h on 60 vCPUs (AMD EPYC)."]}}